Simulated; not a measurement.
{"formula": "Rb2Ca2Si3O9", "space_group": "Pc", "property": "infrared spectrum", "method": {"name": "r²SCAN, from the harmonic vibrations at Γ and the Born charges", "program": "dft", "known_error": "In our tests of r²SCAN on 200 measured infrared and Raman lines of 41 crystals, half of the frequencies were within 1.6% and nine in ten within 7%, soft ones worst, but no intensity was compared with a measurement."}, "notes": ["By symmetry, the optical modes are 46A′ + 47A″, seen in both Raman and infrared spectra.", "Only a few kinds of bond are examined in naming a mode's motion, so it may also stretch others.", "The lines are at their harmonic, transverse frequencies. Stability away from Γ wasn't calculated. Intensities are areas, averaged over directions and for a mole of the formula as it's written. A relative one has the largest as 100. Brackets give the direction of the field that is absorbed. Only the main shares of the kinetic energy are given.", "The remaining notes are on the crystal's structure and ground state.", "The gap in r²SCAN is typically 20 to 30% too narrow, by our tests."], "caution": "Some of these results are doubtful; see the notes after them.", "values": {"infrared_active_lines": 93, "strongest_line_cm-1": 936, "its_intensity_km_per_mol": 1096, "total_intensity_km_per_mol": 9592, "highest_polar_longitudinal_frequency_cm-1": 1089, "lines": [{"frequency_cm-1": 43, "symmetry": "A″ (∥ b)", "relative_intensity": 0, "raman_active": true, "kinetic_energy": "Rb 79%, O 15%"}, {"frequency_cm-1": 44, "symmetry": "A′ (⊥ b)", "relative_intensity": 0, "raman_active": true, "kinetic_energy": "Rb 76%"}, {"frequency_cm-1": 55, "symmetry": "A′ (⊥ b)", "relative_intensity": 0, "raman_active": true, "kinetic_energy": "Rb 80%"}, {"frequency_cm-1": 56, "symmetry": "A″ (∥ b)", "relative_intensity": 0, "raman_active": true, "kinetic_energy": "Rb 79%, O 16%"}, {"frequency_cm-1": 65, "symmetry": "A′ (⊥ b)", "relative_intensity": 2, "raman_active": true, "kinetic_energy": "Rb 67%, O 24%"}, {"frequency_cm-1": 68, "symmetry": "A″ (∥ b)", "relative_intensity": 0, "raman_active": true, "kinetic_energy": "Rb 78%"}, {"frequency_cm-1": 72, "symmetry": "A″ (∥ b)", "relative_intensity": 0, "raman_active": true, "kinetic_energy": "Rb 80%"}, {"frequency_cm-1": 83, "symmetry": "A′ (⊥ b)", "relative_intensity": 0, "raman_active": true, "kinetic_energy": "Rb 83%"}, {"frequency_cm-1": 83, "symmetry": "A″ (∥ b)", "relative_intensity": 0, "raman_active": true, "kinetic_energy": "Rb 68%, O 26%"}, {"frequency_cm-1": 85, "symmetry": "A″ (∥ b)", "relative_intensity": 2, "raman_active": true, "kinetic_energy": "Rb 61%, O 26%"}, {"frequency_cm-1": 88, "symmetry": "A′ (⊥ b)", "relative_intensity": 0, "raman_active": true, "kinetic_energy": "Rb 69%, O 18%"}, {"frequency_cm-1": 98, "symmetry": "A″ (∥ b)", "relative_intensity": 2, "raman_active": true, "kinetic_energy": "O 49%, Rb 42%"}, {"frequency_cm-1": 98, "symmetry": "A′ (⊥ b)", "relative_intensity": 0, "raman_active": true, "kinetic_energy": "O 56%, Rb 22%"}, {"frequency_cm-1": 99, "symmetry": "A′ (⊥ b)", "relative_intensity": 2, "raman_active": true, "kinetic_energy": "Rb 64%, O 27%"}, {"frequency_cm-1": 107, "symmetry": "A′ (⊥ b)", "relative_intensity": 0, "raman_active": true, "kinetic_energy": "O 48%, Ca 21%, Rb 20%"}, {"frequency_cm-1": 115, "symmetry": "A″ (∥ b)", "relative_intensity": 0, "raman_active": true, "kinetic_energy": "O 56%, Ca 19%, Rb 15%"}, {"frequency_cm-1": 124, "symmetry": "A″ (∥ b)", "relative_intensity": 1, "raman_active": true, "kinetic_energy": "O 51%, Rb 18%, Ca 17%"}, {"frequency_cm-1": 127, "symmetry": "A′ (⊥ b)", "relative_intensity": 6, "raman_active": true, "kinetic_energy": "O 59%, Rb 26%"}, {"frequency_cm-1": 131, "symmetry": "A″ (∥ b)", "relative_intensity": 0, "raman_active": true, "kinetic_energy": "O 53%, Rb 22%"}, {"frequency_cm-1": 135, "symmetry": "A′ (⊥ b)", "relative_intensity": 0, "raman_active": true, "kinetic_energy": "O 66%, Ca 15%"}, {"frequency_cm-1": 140, "symmetry": "A″ (∥ b)", "relative_intensity": 0, "raman_active": true, "kinetic_energy": "O 62%, Ca 20%"}, {"frequency_cm-1": 141, "symmetry": "A′ (⊥ b)", "relative_intensity": 0, "raman_active": true, "kinetic_energy": "O 47%, Ca 42%"}, {"frequency_cm-1": 158, "symmetry": "A″ (∥ b)", "relative_intensity": 0, "raman_active": true, "kinetic_energy": "O 68%, Ca 17%"}, {"frequency_cm-1": 163, "symmetry": "A″ (∥ b)", "relative_intensity": 1, "raman_active": true, "kinetic_energy": "O 57%, Si 20%, Ca 18%"}, {"frequency_cm-1": 173, "symmetry": "A′ (⊥ b)", "relative_intensity": 1, "raman_active": true, "kinetic_energy": "O 69%, Ca 21%"}, {"frequency_cm-1": 181, "symmetry": "A′ (⊥ b)", "relative_intensity": 2, "raman_active": true, "kinetic_energy": "O 73%, Si 15%"}, {"frequency_cm-1": 187, "symmetry": "A″ (∥ b)", "relative_intensity": 0, "raman_active": true, "kinetic_energy": "O 52%, Ca 41%"}, {"frequency_cm-1": 194, "symmetry": "A″ (∥ b)", "relative_intensity": 0, "raman_active": true, "kinetic_energy": "O 66%, Si 16%"}, {"frequency_cm-1": 200, "symmetry": "A′ (⊥ b)", "relative_intensity": 4, "raman_active": true, "kinetic_energy": "O 53%, Ca 29%, Si 18%"}, {"frequency_cm-1": 214, "symmetry": "A′ (⊥ b)", "relative_intensity": 0, "raman_active": true, "kinetic_energy": "O 59%, Ca 27%"}, {"frequency_cm-1": 222, "symmetry": "A″ (∥ b)", "relative_intensity": 0, "raman_active": true, "kinetic_energy": "Ca 52%, O 40%"}, {"frequency_cm-1": 236, "symmetry": "A′ (⊥ b)", "relative_intensity": 2, "raman_active": true, "kinetic_energy": "O 60%, Ca 25%"}, {"frequency_cm-1": 237, "symmetry": "A″ (∥ b)", "relative_intensity": 2, "raman_active": true, "kinetic_energy": "Ca 46%, O 39%"}, {"frequency_cm-1": 246, "symmetry": "A″ (∥ b)", "relative_intensity": 0, "raman_active": true, "kinetic_energy": "O 56%, Ca 29%"}, {"frequency_cm-1": 249, "symmetry": "A′ (⊥ b)", "relative_intensity": 12, "raman_active": true, "kinetic_energy": "O 49%, Ca 44%"}, {"frequency_cm-1": 252, "symmetry": "A′ (⊥ b)", "relative_intensity": 6, "raman_active": true, "kinetic_energy": "Ca 50%, O 41%"}, {"frequency_cm-1": 262, "symmetry": "A″ (∥ b)", "relative_intensity": 0, "raman_active": true, "kinetic_energy": "O 49%, Ca 41%"}, {"frequency_cm-1": 268, "symmetry": "A″ (∥ b)", "relative_intensity": 8, "raman_active": true, "kinetic_energy": "O 53%, Ca 35%"}, {"frequency_cm-1": 269, "symmetry": "A′ (⊥ b)", "relative_intensity": 14, "raman_active": true, "kinetic_energy": "Ca 53%, O 38%"}, {"frequency_cm-1": 287, "symmetry": "A″ (∥ b)", "relative_intensity": 7, "raman_active": true, "kinetic_energy": "O 51%, Ca 34%"}, {"frequency_cm-1": 291, "symmetry": "A′ (⊥ b)", "relative_intensity": 28, "raman_active": true, "kinetic_energy": "Ca 52%, O 41%"}, {"frequency_cm-1": 296, "symmetry": "A″ (∥ b)", "relative_intensity": 6, "raman_active": true, "kinetic_energy": "Ca 50%, O 47%"}, {"frequency_cm-1": 301, "symmetry": "A′ (⊥ b)", "relative_intensity": 1, "raman_active": true, "kinetic_energy": "O 67%, Ca 19%"}, {"frequency_cm-1": 315, "symmetry": "A′ (⊥ b)", "relative_intensity": 0, "raman_active": true, "kinetic_energy": "O 46%, Ca 41%"}, {"frequency_cm-1": 316, "symmetry": "A″ (∥ b)", "relative_intensity": 2, "raman_active": true, "kinetic_energy": "O 58%, Ca 29%"}, {"frequency_cm-1": 325, "symmetry": "A′ (⊥ b)", "relative_intensity": 0, "raman_active": true, "kinetic_energy": "O 86%"}, {"frequency_cm-1": 328, "symmetry": "A″ (∥ b)", "relative_intensity": 0, "raman_active": true, "kinetic_energy": "O 79%"}, {"frequency_cm-1": 340, "symmetry": "A″ (∥ b)", "relative_intensity": 1, "raman_active": true, "kinetic_energy": "O 68%, Ca 20%"}, {"frequency_cm-1": 342, "symmetry": "A′ (⊥ b)", "relative_intensity": 2, "raman_active": true, "kinetic_energy": "O 83%"}, {"frequency_cm-1": 363, "symmetry": "A′ (⊥ b)", "relative_intensity": 2, "raman_active": true, "kinetic_energy": "O 86%"}, {"frequency_cm-1": 365, "symmetry": "A″ (∥ b)", "relative_intensity": 2, "raman_active": true, "kinetic_energy": "O 83%"}, {"frequency_cm-1": 393, "symmetry": "A″ (∥ b)", "relative_intensity": 5, "raman_active": true, "kinetic_energy": "O 82%"}, {"frequency_cm-1": 394, "symmetry": "A′ (⊥ b)", "relative_intensity": 13, "raman_active": true, "kinetic_energy": "O 80%"}, {"frequency_cm-1": 404, "symmetry": "A″ (∥ b)", "relative_intensity": 24, "raman_active": true, "kinetic_energy": "O 80%, Si 17%"}, {"frequency_cm-1": 417, "symmetry": "A′ (⊥ b)", "relative_intensity": 39, "raman_active": true, "kinetic_energy": "O 64%, Si 28%"}, {"frequency_cm-1": 428, "symmetry": "A′ (⊥ b)", "relative_intensity": 0, "raman_active": true, "kinetic_energy": "O 69%, Si 24%"}, {"frequency_cm-1": 433, "symmetry": "A′ (⊥ b)", "relative_intensity": 14, "raman_active": true, "kinetic_energy": "O 81%, Si 16%"}, {"frequency_cm-1": 445, "symmetry": "A″ (∥ b)", "relative_intensity": 0, "raman_active": true, "kinetic_energy": "O 63%, Si 31%"}, {"frequency_cm-1": 446, "symmetry": "A′ (⊥ b)", "relative_intensity": 2, "raman_active": true, "kinetic_energy": "O 74%, Si 22%"}, {"frequency_cm-1": 455, "symmetry": "A″ (∥ b)", "relative_intensity": 8, "raman_active": true, "kinetic_energy": "O 78%, Si 19%"}, {"frequency_cm-1": 472, "symmetry": "A″ (∥ b)", "relative_intensity": 0, "raman_active": true, "kinetic_energy": "O 68%, Si 27%"}, {"frequency_cm-1": 481, "symmetry": "A″ (∥ b)", "relative_intensity": 0, "raman_active": true, "kinetic_energy": "O 64%, Si 34%"}, {"frequency_cm-1": 496, "symmetry": "A′ (⊥ b)", "relative_intensity": 37, "raman_active": true, "kinetic_energy": "O 67%, Si 29%"}, {"frequency_cm-1": 506, "symmetry": "A′ (⊥ b)", "relative_intensity": 4, "raman_active": true, "kinetic_energy": "O 71%, Si 26%"}, {"frequency_cm-1": 515, "symmetry": "A″ (∥ b)", "relative_intensity": 13, "raman_active": true, "kinetic_energy": "O 77%, Si 19%"}, {"frequency_cm-1": 521, "symmetry": "A″ (∥ b)", "relative_intensity": 0, "raman_active": true, "kinetic_energy": "O 74%, Si 22%"}, {"frequency_cm-1": 521, "symmetry": "A′ (⊥ b)", "relative_intensity": 0, "raman_active": true, "kinetic_energy": "O 75%, Si 21%"}, {"frequency_cm-1": 537, "symmetry": "A″ (∥ b)", "relative_intensity": 5, "raman_active": true, "kinetic_energy": "O 75%, Si 22%"}, {"frequency_cm-1": 544, "symmetry": "A′ (⊥ b)", "relative_intensity": 6, "raman_active": true, "kinetic_energy": "O 73%, Si 25%"}, {"frequency_cm-1": 653, "symmetry": "A″ (∥ b)", "relative_intensity": 0, "raman_active": true, "kinetic_energy": "O 61%, Si 38%"}, {"frequency_cm-1": 653, "symmetry": "A′ (⊥ b)", "relative_intensity": 6, "raman_active": true, "kinetic_energy": "O 56%, Si 44%"}, {"frequency_cm-1": 666, "symmetry": "A″ (∥ b)", "relative_intensity": 7, "raman_active": true, "kinetic_energy": "O 62%, Si 37%"}, {"frequency_cm-1": 675, "symmetry": "A′ (⊥ b)", "relative_intensity": 3, "raman_active": true, "kinetic_energy": "Si 58%, O 42%"}, {"frequency_cm-1": 695, "symmetry": "A′ (⊥ b)", "relative_intensity": 2, "raman_active": true, "kinetic_energy": "Si 61%, O 38%"}, {"frequency_cm-1": 718, "symmetry": "A″ (∥ b)", "relative_intensity": 4, "raman_active": true, "kinetic_energy": "Si 84%, O 16%", "motion": "stretches Si–O"}, {"frequency_cm-1": 886, "symmetry": "A′ (⊥ b)", "relative_intensity": 92, "raman_active": true, "kinetic_energy": "O 76%, Si 24%", "motion": "stretches Si–O"}, {"frequency_cm-1": 904, "symmetry": "A″ (∥ b)", "relative_intensity": 19, "raman_active": true, "kinetic_energy": "O 77%, Si 23%", "motion": "stretches Si–O"}, {"frequency_cm-1": 909, "symmetry": "A″ (∥ b)", "relative_intensity": 12, "raman_active": true, "kinetic_energy": "O 76%, Si 24%", "motion": "stretches Si–O"}, {"frequency_cm-1": 915, "symmetry": "A′ (⊥ b)", "relative_intensity": 21, "raman_active": true, "kinetic_energy": "O 73%, Si 27%", "motion": "stretches Si–O"}, {"frequency_cm-1": 923, "symmetry": "A′ (⊥ b)", "relative_intensity": 29, "raman_active": true, "kinetic_energy": "O 69%, Si 31%", "motion": "stretches Si–O"}, {"frequency_cm-1": 936, "symmetry": "A″ (∥ b)", "relative_intensity": 100, "raman_active": true, "kinetic_energy": "O 66%, Si 34%", "motion": "stretches Si–O"}, {"frequency_cm-1": 978, "symmetry": "A′ (⊥ b)", "relative_intensity": 87, "raman_active": true, "kinetic_energy": "O 60%, Si 40%", "motion": "stretches Si–O"}, {"frequency_cm-1": 981, "symmetry": "A″ (∥ b)", "relative_intensity": 11, "raman_active": true, "kinetic_energy": "O 75%, Si 25%", "motion": "stretches Si–O"}, {"frequency_cm-1": 985, "symmetry": "A′ (⊥ b)", "relative_intensity": 33, "raman_active": true, "kinetic_energy": "O 80%, Si 20%", "motion": "stretches Si–O"}, {"frequency_cm-1": 986, "symmetry": "A″ (∥ b)", "relative_intensity": 7, "raman_active": true, "kinetic_energy": "O 78%, Si 22%", "motion": "stretches Si–O"}, {"frequency_cm-1": 987, "symmetry": "A′ (⊥ b)", "relative_intensity": 17, "raman_active": true, "kinetic_energy": "O 68%, Si 32%", "motion": "stretches Si–O"}, {"frequency_cm-1": 997, "symmetry": "A″ (∥ b)", "relative_intensity": 0, "raman_active": true, "kinetic_energy": "O 56%, Si 44%", "motion": "stretches Si–O"}, {"frequency_cm-1": 1013, "symmetry": "A′ (⊥ b)", "relative_intensity": 37, "raman_active": true, "kinetic_energy": "O 60%, Si 40%", "motion": "stretches Si–O"}, {"frequency_cm-1": 1018, "symmetry": "A″ (∥ b)", "relative_intensity": 17, "raman_active": true, "kinetic_energy": "O 57%, Si 43%", "motion": "stretches Si–O"}, {"frequency_cm-1": 1023, "symmetry": "A′ (⊥ b)", "relative_intensity": 52, "raman_active": true, "kinetic_energy": "O 55%, Si 45%", "motion": "stretches Si–O"}, {"frequency_cm-1": 1034, "symmetry": "A″ (∥ b)", "relative_intensity": 10, "raman_active": true, "kinetic_energy": "O 76%, Si 24%", "motion": "stretches Si–O"}, {"frequency_cm-1": 1042, "symmetry": "A′ (⊥ b)", "relative_intensity": 13, "raman_active": true, "kinetic_energy": "O 80%, Si 20%", "motion": "stretches Si–O"}, {"frequency_cm-1": 1069, "symmetry": "A″ (∥ b)", "relative_intensity": 0, "raman_active": true, "kinetic_energy": "O 61%, Si 39%", "motion": "stretches Si–O"}]}, "structure": {"cell": {"a": 6.605, "b": 7.408, "c": 12.115, "beta": 119.18}, "sites": [["Rb", "2a", 0, 0.0904, 0], ["Rb", "2a", 0.3882, 0.1597, 0.374], ["Ca", "2a", 0.4342, 0.3338, 0.6873], ["Ca", "2a", 0.9028, 0.4349, 0.4184], ["Si", "2a", 0.4357, 0.3625, 0.9572], ["Si", "2a", 0.6758, 0.0848, 0.1804], ["Si", "2a", 0.9907, 0.2433, 0.7246], ["O", "2a", 0.0368, 0.3232, 0.6161], ["O", "2a", 0.2493, 0.2144, 0.8533], ["O", "2a", 0.3017, 0.4933, 0.0067], ["O", "2a", 0.4525, 0.042, 0.6368], ["O", "2a", 0.5515, 0.4653, 0.8849], ["O", "2a", 0.6315, 0.2338, 0.0686], ["O", "2a", 0.7667, 0.1794, 0.3153], ["O", "2a", 0.8277, 0.3532, 0.7642], ["O", "2a", 0.896, 0.0334, 0.6861]], "relaxed_in": "r²SCAN", "starting_structure": "a calculated one from the Materials Project"}, "ground_state": {"method": "r²SCAN", "program": "dft", "energy_above_hull_meV_per_atom": 0, "magnetic_order": "none"}, "notes_on_the_results": {"notes": ["The second strongest line, at 886 cm⁻¹, is 92% as strong as the strongest, so a small error could make them change places.", "The Born charges, as means over directions and each element's atoms, are 1.22 for Rb, 2.28 for Ca, 3.02 for Si and −1.79 for O. A line's dipole needn't follow from the mean Born charges, since their principal values run from −3.05 to −1.10 for O."]}, "run_times": {"this_property": ["r²SCAN DFPT Γ-point phonons, permittivity and Born charges with their ground state (32 atoms, 24 k-points, further k-points of its own for the field's response): 2.3 min on 16 vCPUs (AMD EPYC)."]}}